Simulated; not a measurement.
{"formula": "NiMnTaO6", "space_group": "P4_2nm", "property": "magnetocrystalline anisotropy and orbital moments", "method": {"name": "r²SCAN with spin–orbit coupling, by second variation with a local stand-in for r²SCAN's exchange–correlation kernel in the spins' response", "program": "dft", "known_error": "Our tests hardly cover such a crystal, and so don't give its error."}, "notes": ["These values belong to the calculated collinear order, which may well not be the real one, and another order would have others.", "Orbital moments are means over a site's atoms, within atomic spheres, in second variation, and positive where parallel to the atom's spin.", "The finest k-mesh has 1,728 points, with 108 empty bands and a smearing of 0.1 eV.", "The anisotropy is for 0 K, and includes the dipolar energy. We haven't tested the orbital moments against measurements.", "An element's sites are numbered as they come in the structure.", "The remaining notes are on the crystal's structure and ground state.", "r²SCAN+U can choose the wrong magnetic order, or give one to a crystal that really has none."], "caution": "Some of these results are doubtful; see the notes after them.", "values": {"anisotropy_constant_MJ_per_m3": -0.29, "anisotropy_energy_meV_per_magnetic_atom": -0.083, "easy_plane_at_right_angles_to": "c", "direction_is_clear_of_the_known_error": null, "field_that_turns_it_out_of_the_plane_T": 1.4, "spin_magnetisation_T": 0.51, "orbital_moments_μB": {"spins along c": {"Ni": 0.05, "Mn": -0.017, "Ta": -0.003}, "spins along a": {"Ni": 0.037, "Mn": -0.019, "Ta": -0.005}}}, "structure": {"cell": {"a": 4.574, "c": 8.8}, "sites": [["Ni", "2a", 0, 0, 0], ["Mn", "2a", 0, 0, 0.334], ["Ta", "2a", 0, 0, 0.6673], ["O", "4c", 0.1908, 0.1908, 0.4942], ["O", "4c", 0.1894, 0.1894, 0.1677], ["O", "4c", 0.2038, 0.2038, 0.8325]], "relaxed_in": "r²SCAN+U (U = 2.4 eV on Ni and 1.7 eV on Mn)", "starting_structure": "a calculated one from the Alexandria database"}, "ground_state": {"method": "r²SCAN+U", "program": "dft", "energy_above_hull_meV_per_atom": 92, "magnetic_order": "ferromagnetic", "kind_of_order_is_decided_in_this_method": false}, "notes_on_the_results": {"notes": ["These values may be far off, even in sign, since it is an insulator whose Ni has 4 of one spin's d orbitals, and 3 of the other's, over 80% full.", "Spin–orbit coupling is added to the collinear state by second variation. In r²SCAN the spin moments within atomic spheres are Ni 0.97, Mn 2.53, O1 0.05, O3 −0.03 μB. This calculation leaves out the U, so its moments and gap differ from the ground state's. The magnetic atoms are taken to be those of Ni and Mn.", "The spins come out lying in the plane at right angles to c. Along c they cost 0.083 meV per magnetic atom more, so K = −0.287 MJ/m³, to within about 0.014 from the k-points and their smearing. In our tests on insulators semilocal functionals have missed by as much as this K, so which direction is easiest is in some doubt.", "In meV per magnetic atom, the energy along a less that along c is made of −0.087 from spin–orbit coupling in second variation and +0.004 from the dipolar fields of every atom's moment, an anion's too (without a sample's shape). Half the change in each element's spin–orbit energy is Ni −0.012, Mn −0.034, Ta −0.037, O −0.006. That splits what two elements cause together equally between them, and would add up to the first part if second order were exact.", "As a magnet it has no easy axis, and so no magnetic hardness.", "The DFT code's own check of how the spins respond is poor here, so second variation may be far off a self-consistent result.", "The remaining notes are on the crystal's structure and ground state.", "The magnetic order is undecided, since the lowest states are too close to rank with confidence.", "The gap depends on the order: in r²SCAN+U and on the same k-points, another state, with opposed spins and no net moment, has a gap of 0.51 eV.", "The crystal comes out as a metal with its U, which suits insulators: a U favours moments, and an order of charges or orbitals that would open a gap can be missed."]}, "run_times": {"this_property": ["r²SCAN single point with force-theorem magnetic anisotropy, 2 runs (18 atoms, 216 k-points, spin-polarised): 76 s and 4.3 min (1,728-point k-mesh for the non-self-consistent bands) on 16 vCPUs (Intel Xeon).", "pymatgen, Ewald sums of magnetic dipoles: 1 s on 4 vCPUs (AMD EPYC).", "Together these used 90 vCPU-minutes."]}}